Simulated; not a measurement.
{"material": "amorphous SiO₂/largely crystalline HfO₂ with an oxide layer of 75% Dy and 25% Ce", "family": "dipole layers between amorphous silica and largely crystalline hafnia", "design": {"dopant": "Ce", "codopant": "Dy", "share": 75}, "added_cations_1e14_per_cm2": {"Ce": 1.81, "Dy": 5.44}, "method": "Learned potentials made this structure. NEP89 quenched the two films, and PET-MAD relaxed them, and then, with every mass set to 25 u, melted the middle of the stack at 5000 K, held it at 3200 K for 4.5 ps, cooled it to 1400 K in 9 ps and then to 100 K, and relaxed it. r²SCAN in our DFT code at 500 eV (PAW, Γ point, dipole correction) then relaxed it for up to 12 steps, towards 0.12 eV/Å. Atoms tagged 0 stayed where the potentials put them, and those tagged 2 moved as one body. The undoped stacks' and crystalline oxides' values were calculated beforehand in our DFT code, with the same PAW files. A threshold shift is the vacuum step of a blank, which is the same stack with a layer of HfO₂, less this stack's. The learned potential is poor for open 4f shells, so it melted Y in place of Dy, and only the DFT relaxation tells the two apart. There Dy is trivalent, with its 4f electrons held in the core, so their levels are left out of the gap.", "check_against_measurements": "This method missed its check: for six elements, differences between mean shifts were 0.32 V off, where 0.25 was allowed and predicting no change gives 0.44. That supports a large change's direction, and not its size. The other quantities are unchecked. No measured shift was compared for Ce. Measured with Dy alone, in other stacks: about −0.25 V from a 1 nm cap, of which an unknown share reached the interface (Van Elshocht et al., Journal of Vacuum Science and Technology B 27, 209, 2009).", "limits": "There is no silicon channel, gate metal or fixed charge, and the layer was put at the interface by hand. The potentials have no explicit long-range electrostatics. PET-MAD's energies favour large dipoles more than r²SCAN's do, so it probably exaggerates differences between layers. The slab's free faces can set its gap. The melt's height is fixed by an assumed volume for each oxide, which the added thickness mostly repeats.", "note": "This is one small glass. Its step scatters from glass to glass by 0.6 to 1.2 V, depending on the layer, so only the mean of many is a prediction. A state's shares are as our DFT code divides it among the atoms, and another division would give other shares.", "caution": "Some of these results are doubtful; see the notes after them.", "zero_of_the_shifts": "The blank only adds HfO₂ to HfO₂, which should shift nothing, yet its vacuum step lies 0.26 ± 0.05 V from that of the stack with no layer, for an unknown cause. So the zero of these shifts is unsure by about that much, and those from the blank were mostly more negative than the measured ones.", "threshold_shift_of_all_cells_V": {"mean": -0.515, "standard_error": 0.065, "cells": 123, "mean_from_the_stack_with_no_layer": -0.246}, "left_out_of_the_mean_because": "the gap was under 0.2 eV", "r2SCAN": {"vacuum_step_hafnia_less_silica_eV": 0.529, "slab_gap_eV": 0.057, "highest_filled_state_shares": {"O": 0.96, "Si": 0.0, "Hf": 0.04, "Dy": 0.0, "Ce": 0.0}, "lowest_empty_state_shares": {"O": 0.03, "Si": 0.0, "Hf": 0.0, "Dy": 0.0, "Ce": 0.97}, "threshold_shift_V": -1.819, "largest_force_left_eV_per_angstrom": 0.09, "dopants": {"Ce": {"effective_coordination_number": 4.89, "oxygen_bond_angstrom": 2.246, "share_of_its_oxygens_on_Si": 0.44, "share_of_its_oxygens_on_Hf": 0.56}, "Dy": {"effective_coordination_number": 5.23, "oxygen_bond_angstrom": 2.251, "share_of_its_oxygens_on_Si": 0.54, "share_of_its_oxygens_on_Hf": 0.5}}, "Si_O_Si_bridges": 41, "oxygens_on_one_Si": 14, "O_O_bonds": 0}, "structure_from_the_learned_potentials": {"cell_angstrom": [10.5, 10.5, 29.0], "elements": "O O O Si O Si Si Si Si O O O Si O O Si O O Si O Si O O Si O Si O Si O Si O O O O O Si O O Si O Si O O O O O O Si O O O O O O O Si O Si Si Si Si O Si O O O O O Si O O O O Hf O Hf Hf O O O O O O O O O Hf Hf O O O Hf O Hf O O O O Hf O Hf O O O Hf O Hf Hf O O O O Hf Hf Hf O Hf Hf O Hf O O O Hf Hf Hf O O O Hf O Hf O O O O O O O O Hf O O O Dy Dy O O O Ce O O O Ce O O O O Dy Dy O Dy Dy O O", "tags": "101001111001011111000011000010001111110101010010000100011110101101010100221221221222211121211122222122112111212212211112111122121221112121111222111111111111111111111", "positions_angstrom": [[2.741, 4.724, 10.395], [8.64, 5.703, 7.566], [2.337, 9.775, 9.007], [5.654, 4.928, 6.756], [6.681, 10.021, 8.866], [5.793, 0.918, 9.187], [2.746, 5.224, 11.949], [10.384, 5.086, 11.639], [1.514, 4.745, 9.292], [6.353, 4.644, 8.203], [8.553, 8.902, 7.448], [3.015, 1.987, 12.241], [1.719, 0.686, 8.547], [7.3, 3.182, 12.346], [8.152, 8.483, 12.291], [9.09, 0.528, 11.325], [4.438, 0.728, 10.122], [10.394, 0.232, 12.197], [2.967, 1.622, 5.978], [2.766, 3.223, 5.667], [8.082, 9.222, 8.945], [2.188, 3.916, 8.036], [8.052, 7.78, 9.684], [3.003, 0.846, 11.069], [8.873, 7.211, 5.419], [7.969, 4.474, 8.413], [9.904, 9.843, 5.407], [2.728, 4.519, 6.621], [9.139, 2.066, 10.806], [0.227, 0.651, 5.948], [0.451, 7.987, 6.789], [4.494, 1.259, 5.485], [9.238, 6.263, 11.52], [9.044, 10.089, 9.99], [8.056, 4.291, 10.011], [2.805, 8.295, 9.406], [1.792, 1.419, 10.006], [7.541, 3.01, 17.059], [8.563, 2.838, 6.025], [2.573, 9.97, 11.865], [8.208, 5.837, 5.995], [6.656, 1.98, 10.069], [2.876, 1.287, 7.572], [7.636, 9.771, 15.366], [8.455, 3.114, 7.639], [5.592, 3.574, 5.891], [1.246, 5.854, 12.174], [9.53, 8.482, 6.235], [0.432, 0.506, 7.564], [6.58, 5.996, 5.948], [1.726, 0.815, 5.286], [1.75, 7.712, 10.429], [4.114, 5.325, 6.882], [0.811, 6.047, 8.575], [7.326, 1.817, 5.61], [1.0, 7.573, 15.424], [6.41, 6.706, 11.289], [7.802, 2.056, 13.448], [4.949, 7.468, 11.356], [1.43, 6.865, 7.323], [7.749, 2.904, 10.786], [1.761, 5.754, 6.172], [7.959, 7.294, 11.243], [0.244, 4.326, 10.226], [8.563, 4.352, 5.34], [3.943, 6.328, 11.949], [5.712, 1.647, 7.724], [4.346, 8.12, 10.01], [5.797, 2.002, 6.153], [7.815, 0.673, 12.431], [2.737, 7.598, 7.953], [9.898, 2.016, 5.644], [8.24, 3.068, 21.901], [9.714, 10.067, 23.285], [2.054, 2.757, 17.984], [9.716, 3.067, 23.285], [1.876, 8.317, 22.182], [5.808, 6.588, 17.969], [0.51, 4.815, 23.653], [2.99, 6.567, 21.898], [0.807, 10.084, 18.211], [5.711, 6.569, 21.704], [8.569, 1.318, 23.714], [3.317, 4.817, 23.712], [8.238, 6.57, 21.902], [6.687, 1.815, 14.57], [7.392, 3.046, 19.202], [0.96, 6.579, 19.397], [0.509, 8.318, 23.656], [4.793, 8.126, 15.355], [5.71, 10.067, 21.704], [6.004, 10.114, 19.362], [4.335, 8.949, 18.682], [7.532, 6.691, 19.098], [0.463, 3.066, 21.697], [5.758, 1.316, 23.661], [2.992, 3.067, 21.897], [8.569, 8.319, 23.714], [4.464, 3.066, 23.288], [7.055, 1.298, 20.026], [7.127, 1.318, 22.189], [3.316, 1.318, 23.711], [5.459, 3.561, 18.425], [9.642, 0.746, 16.751], [7.128, 4.818, 22.188], [1.837, 8.307, 20.021], [4.027, 7.571, 17.218], [2.59, 10.111, 19.319], [0.46, 10.066, 21.698], [7.943, 5.575, 17.293], [0.461, 6.568, 21.699], [8.57, 4.82, 23.713], [9.624, 9.232, 17.661], [7.125, 8.318, 22.191], [1.879, 4.815, 22.182], [2.956, 0.411, 17.346], [4.214, 1.971, 17.88], [7.594, 0.832, 16.455], [7.438, 4.91, 20.001], [4.46, 10.066, 23.288], [1.289, 8.127, 13.891], [5.821, 0.83, 17.502], [1.64, 4.81, 20.122], [6.007, 4.799, 16.833], [1.878, 1.317, 22.181], [9.714, 6.568, 23.285], [6.922, 8.352, 20.017], [5.758, 4.816, 23.658], [1.659, 0.677, 14.819], [4.461, 6.566, 23.288], [5.713, 3.066, 21.703], [1.171, 1.173, 16.706], [4.268, 0.842, 19.601], [9.541, 7.464, 18.86], [3.316, 8.317, 23.71], [4.71, 0.367, 13.913], [0.509, 1.318, 23.653], [9.398, 2.893, 18.899], [10.171, 8.249, 16.063], [7.76, 9.89, 18.069], [0.758, 3.087, 19.576], [2.988, 10.067, 21.898], [8.238, 10.068, 21.901], [5.757, 8.317, 23.663], [3.177, 9.486, 14.254], [4.55, 2.488, 13.994], [0.767, 3.036, 15.724], [4.025, 2.958, 16.054], [2.486, 6.483, 18.096], [0.768, 2.197, 13.437], [0.295, 4.92, 18.022], [10.17, 3.94, 12.732], [5.01, 8.329, 12.719], [9.46, 4.218, 16.551], [4.163, 5.677, 16.223], [6.246, 4.861, 14.854], [0.901, 5.959, 15.506], [1.646, 1.323, 20.082], [2.262, 4.643, 16.679], [4.797, 6.244, 14.176], [3.247, 4.437, 13.294], [6.556, 9.645, 13.621], [0.654, 8.629, 11.936], [2.338, 8.238, 16.128], [9.171, 2.14, 14.253]]}, "structure_after_r2SCAN": {"cell_angstrom": [10.5, 10.5, 29.0], "elements": "O O O Si O Si Si Si Si O O O Si O O Si O O Si O Si O O Si O Si O Si O Si O O O O O Si O O Si O Si O O O O O O Si O O O O O O O Si O Si Si Si Si O Si O O O O O Si O O O O Hf O Hf Hf O O O O O O O O O Hf Hf O O O Hf O Hf O O O O Hf O Hf O O O Hf O Hf Hf O O O O Hf Hf Hf O Hf Hf O Hf O O O Hf Hf Hf O O O Hf O Hf O O O O O O O O Hf O O O Dy Dy O O O Ce O O O Ce O O O O Dy Dy O Dy Dy O O", "tags": "101001111001011111000011000010001111110101010010000100011110101101010100221221221222211121211122222122112111212212211112111122121221112121111222111111111111111111111", "positions_angstrom": [[2.894, 4.885, 10.298], [8.64, 5.703, 7.566], [2.282, 9.763, 9.007], [5.654, 4.928, 6.756], [6.681, 10.021, 8.866], [5.83, 0.932, 9.169], [2.942, 5.365, 11.863], [10.502, 5.074, 11.66], [1.591, 4.784, 9.293], [6.353, 4.644, 8.203], [8.553, 8.902, 7.448], [3.112, 2.096, 12.125], [1.719, 0.686, 8.547], [7.41, 3.133, 12.303], [8.297, 8.438, 12.303], [9.208, 0.575, 11.207], [4.462, 0.766, 10.045], [10.542, 0.309, 12.032], [2.967, 1.622, 5.978], [2.766, 3.223, 5.667], [8.082, 9.222, 8.945], [2.188, 3.916, 8.036], [8.041, 7.786, 9.694], [3.074, 0.928, 10.982], [8.873, 7.211, 5.419], [7.969, 4.474, 8.413], [9.904, 9.843, 5.407], [2.728, 4.519, 6.621], [9.217, 2.092, 10.642], [0.227, 0.651, 5.948], [0.451, 7.987, 6.789], [4.494, 1.259, 5.485], [9.373, 6.266, 11.45], [9.106, 10.07, 9.932], [8.093, 4.321, 10.005], [2.854, 8.31, 9.378], [1.823, 1.473, 9.965], [8.051, 3.132, 16.73], [8.563, 2.838, 6.025], [2.656, 10.051, 11.74], [8.208, 5.837, 5.995], [6.695, 1.996, 10.042], [2.876, 1.287, 7.572], [8.286, 9.883, 15.12], [8.455, 3.114, 7.639], [5.592, 3.574, 5.891], [1.395, 5.766, 12.189], [9.53, 8.482, 6.235], [0.432, 0.506, 7.564], [6.58, 5.996, 5.948], [1.726, 0.815, 5.286], [1.86, 7.686, 10.432], [4.114, 5.325, 6.882], [0.811, 6.047, 8.575], [7.326, 1.817, 5.61], [1.436, 7.552, 15.1], [6.473, 6.698, 11.33], [8.018, 2.016, 13.369], [5.065, 7.621, 11.197], [1.43, 6.865, 7.323], [7.818, 2.903, 10.73], [1.761, 5.754, 6.172], [8.053, 7.272, 11.248], [0.39, 4.289, 10.268], [8.563, 4.352, 5.34], [3.966, 6.634, 11.886], [5.712, 1.647, 7.724], [4.449, 8.164, 9.812], [5.797, 2.002, 6.153], [7.986, 0.669, 12.33], [2.737, 7.598, 7.953], [9.898, 2.016, 5.644], [8.744, 3.153, 21.486], [10.218, 10.152, 22.87], [2.511, 2.837, 17.584], [10.219, 3.152, 22.87], [2.38, 8.402, 21.767], [6.286, 6.658, 17.587], [1.013, 4.9, 23.238], [3.493, 6.652, 21.482], [1.37, 10.01, 17.776], [6.214, 6.654, 21.288], [9.072, 1.404, 23.299], [3.821, 4.902, 23.296], [8.742, 6.656, 21.486], [6.934, 1.752, 14.503], [7.864, 3.142, 18.892], [1.442, 6.672, 19.035], [1.013, 8.403, 23.241], [5.399, 8.219, 14.999], [6.213, 10.153, 21.289], [6.488, 10.188, 19.013], [4.818, 9.022, 18.308], [8.017, 6.792, 18.718], [0.967, 3.152, 21.282], [6.261, 1.402, 23.245], [3.495, 3.153, 21.482], [9.073, 8.405, 23.299], [4.967, 3.151, 22.872], [7.549, 1.368, 19.634], [7.63, 1.404, 21.774], [3.82, 1.403, 23.296], [5.947, 3.633, 18.058], [10.163, 0.854, 16.586], [7.632, 4.903, 21.772], [2.349, 8.36, 19.637], [4.535, 7.63, 16.872], [3.078, 10.166, 18.969], [0.964, 10.151, 21.283], [8.419, 5.697, 16.858], [0.965, 6.653, 21.284], [9.074, 4.905, 23.298], [10.087, 9.298, 17.311], [7.628, 8.404, 21.776], [2.382, 4.901, 21.767], [3.468, 0.48, 16.967], [4.712, 2.028, 17.545], [8.135, 0.944, 16.208], [7.922, 5.022, 19.599], [4.964, 10.152, 22.873], [1.547, 8.154, 13.581], [6.306, 0.904, 17.158], [2.142, 4.891, 19.702], [6.475, 4.85, 16.48], [2.381, 1.403, 21.766], [10.218, 6.653, 22.87], [7.391, 8.417, 19.628], [6.262, 4.902, 23.243], [1.936, 0.666, 14.525], [4.965, 6.651, 22.873], [6.216, 3.152, 21.288], [1.664, 1.21, 16.441], [4.739, 0.926, 19.249], [10.021, 7.534, 18.511], [3.82, 8.402, 23.294], [4.943, 0.504, 13.672], [1.012, 1.403, 23.238], [9.858, 3.007, 18.573], [10.636, 8.201, 15.796], [8.24, 9.953, 17.771], [1.228, 3.175, 19.198], [3.492, 10.153, 21.483], [8.741, 10.154, 21.486], [6.26, 8.402, 23.248], [3.461, 9.534, 13.851], [4.927, 2.622, 13.723], [1.203, 3.075, 15.332], [4.46, 3.09, 15.751], [2.97, 6.564, 17.707], [0.988, 2.188, 13.273], [0.758, 4.99, 17.638], [10.179, 3.969, 12.758], [5.225, 8.653, 12.385], [9.921, 4.35, 16.175], [4.651, 5.764, 15.851], [6.655, 4.813, 14.493], [1.33, 5.939, 15.153], [2.109, 1.394, 19.64], [2.753, 4.712, 16.327], [5.28, 6.279, 13.842], [3.679, 4.566, 13.081], [6.754, 9.651, 13.701], [0.664, 8.682, 11.812], [2.86, 8.176, 15.651], [9.384, 2.07, 14.193]]}, "notes_on_the_results": {"known_limit": "Where our DFT code holds a lanthanide's 4f shell in the core, it uses pslibrary's PAW files with an added f projector. That projector was set by agreement with VASP, so a repeat in VASP isn't wholly independent. "}, "run_times": ["melt and quench of 2 cells with the learned potential PET-MAD, 64 runs (165 atoms): 2,135 to 6,013 s each on 4 vCPUs (AMD EPYC, Intel Xeon).", "r²SCAN relaxation in our DFT code, 128 runs (165 atoms): 300 to 4,334 s each on 16 vCPUs (AMD EPYC, Intel Xeon).", "HSE06 single point in our DFT code, 4 runs (165 atoms): 596 to 1,143 s each on 16 vCPUs (AMD EPYC, Intel Xeon)."]}